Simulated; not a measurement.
{"formula": "Ca2BiSbO6", "space_group": "P2_1/m", "property": "electric field gradients and quadrupole couplings", "method": {"name": "r²SCAN", "program": "dft", "known_error": "In our tests on 74 crystals, 83 quadrupole couplings of various elements lay typically 10% from the measured ones, and within 25% four times in five, though small ones can be far off."}, "notes": ["The gradients are for atoms at rest. Vzz is the tensor's principal value of largest size. A coupling is the size of eQVzz/h, for the isotope's tabulated quadrupole moment Q (Stone, IAEA, INDC(NDS)-0833, 2021, and for Bi arXiv:2503.19488). A site's number counts its element's sites in the structure's order. The gradients are calculated with harder PAW data than usual, which can change the gradients at elements other than Bi by about a tenth.", "Spin–orbit coupling is left out, which can move the gradients at and beside Bi and Sb. In our tests it moved some heavy elements' by next to nothing, and Bi's in Bi₂Se₃ by over half.", "The remaining notes are on the crystal's structure and ground state.", "The gap in r²SCAN is typically 20 to 30% too narrow, by our tests.", "With spin–orbit coupling a gap in r²SCAN is usually too narrow, so it needn't be nearer the real one than the gap without."], "caution": "Some of these results are doubtful; see the notes after them.", "structure": {"cell": {"a": 5.718, "b": 8.108, "c": 5.92, "beta": 90.62}, "sites": [["Ca", "2e", 0.0066, 0.25, 0.4443], ["Ca", "2e", 0.4932, 0.25, 0.9465], ["Bi", "2a", 0, 0, 0], ["Sb", "2d", 0.5, 0, 0.5], ["O", "2e", 0.6126, 0.25, 0.5532], ["O", "2e", 0.8608, 0.25, 0.0752], ["O", "4f", 0.2119, 0.0591, 0.6639], ["O", "4f", 0.3418, 0.0568, 0.2128]], "relaxed_in": "r²SCAN", "starting_structure": "a calculated one from the Alexandria database"}, "values": {"sites": {"Ca1": {"Vzz_1e21_V_per_m2": -4.89, "asymmetry": 0.14, "isotope": "43Ca", "quadrupole_coupling_size_MHz": 4.83, "highest_NQR_line_MHz": 1.03}, "Ca2": {"Vzz_1e21_V_per_m2": -2.45, "asymmetry": 0.71, "isotope": "43Ca", "quadrupole_coupling_size_MHz": 2.41, "highest_NQR_line_MHz": 0.489}, "Bi": {"Vzz_1e21_V_per_m2": -42.4, "asymmetry": 0.21, "Vzz_axis": "towards a neighbouring O", "isotope": "209Bi", "quadrupole_coupling_size_MHz": 432, "highest_NQR_line_MHz": 71.8}, "Sb": {"Vzz_1e21_V_per_m2": 21.6, "asymmetry": 0.04, "isotope": "121Sb", "quadrupole_coupling_size_MHz": 284, "highest_NQR_line_MHz": 85.3}, "O1": {"Vzz_1e21_V_per_m2": 10.7, "asymmetry": 0.31, "isotope": "17O", "quadrupole_coupling_size_MHz": 6.64, "highest_NQR_line_MHz": 1.95}, "O2": {"Vzz_1e21_V_per_m2": 1.79, "asymmetry": 0.86, "isotope": "17O", "quadrupole_coupling_size_MHz": 1.11, "highest_NQR_line_MHz": 0.301}, "O3": {"Vzz_1e21_V_per_m2": 10.4, "asymmetry": 0.17, "isotope": "17O", "quadrupole_coupling_size_MHz": 6.42, "highest_NQR_line_MHz": 1.91}, "O4": {"Vzz_1e21_V_per_m2": 10.0, "asymmetry": 0.07, "isotope": "17O", "quadrupole_coupling_size_MHz": 6.2, "highest_NQR_line_MHz": 1.86}}}, "ground_state": {"method": "r²SCAN", "program": "dft", "energy_above_hull_meV_per_atom": 93, "magnetic_order": "none"}, "notes_on_the_results": {"notes": ["By Löwdin's projections, Bi's p orbital along the axis of Vzz holds 0.57 electrons, and the two across it 0.52 each on average. These counts move charge from anions to cations, so they compare only between sites with like neighbours, and to about 0.03 electron. In our tests an imbalance of under 0.2 electron followed the gradient poorly.", "Where the asymmetry is near 1, Vzz's sign and axis say little."]}, "run_times": {"this_property": ["r²SCAN single point with electric field gradients (20 atoms, 150 k-points, 800 eV cutoff): 21 s on 16 vCPUs (AMD EPYC).", "r²SCAN single point (20 atoms, 150 k-points): 11 s on 16 vCPUs (AMD EPYC).", "Together these used 8.5 vCPU-minutes."]}}